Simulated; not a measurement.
{"formula": "C3H9AsN6O4", "space_group": "P-1", "property": "effective masses", "method": {"name": "r²SCAN+rVV10 without spin–orbit coupling or phonons, as the bare bands' conductivity masses, averaged over each edge's carriers at 300 K", "program": "The DFT code and BoltzTraP2 26.3.1", "known_error": "We have no test on crystals of molecules or on bands as narrow as its holes', whose masses depend strongly on the functional, and whose real carriers often hop as small polarons."}, "notes": ["A carrier's mass is the harmonic mean over directions.", "The distance to the next band is the least at one k-point, among the states within 0.1 eV of the edge.", "Values are capped at 50 mₑ. A heavier mass is only rough, and the interpolation's noise can make it far too light.", "Coordinates of k are in the reciprocal axes of the conventional cell.", "The remaining notes are on the crystal's structure and ground state.", "In a crystal of molecules, the gap in r²SCAN+rVV10 was typically 35 to 45% narrower than by G₀W₀ in our tests."], "caution": "Some of these results are doubtful; see the notes after them.", "structure": {"cell": {"a": 4.651, "b": 9.163, "c": 10.312, "alpha": 82.2, "beta": 87.79, "gamma": 82}, "sites": [["C", "2i", 0.0785, 0.3313, 0.3769], ["C", "2i", 0.057, 0.8699, 0.7152], ["C", "2i", 0.2353, 0.8148, 0.5167], ["H", "2i", -0.0608, 0.9049, 0.9018], ["H", "2i", 0.1884, 0.5244, 0.4248], ["H", "2i", 0.1521, 0.7463, 0.127], ["H", "2i", 0.1469, 0.0316, 0.8192], ["H", "2i", 0.2473, 0.2673, 0.2009], ["H", "2i", 0.3083, 0.4804, 0.2739], ["H", "2i", 0.2994, 0.5672, 0.8897], ["H", "2i", 0.3949, 0.7905, 0.3342], ["H", "2i", 0.4805, 0.0666, 0.5942], ["As", "2i", 0.3662, 0.3188, 0.9367], ["O", "2i", 0.1451, 0.1925, 0.9306], ["O", "2i", 0.1847, 0.4871, 0.8699], ["O", "2i", 0.345, 0.708, 0.1724], ["O", "2i", 0.4874, 0.3212, 0.0862], ["N", "2i", 0.105, 0.2437, 0.2795], ["N", "2i", 0.0276, 0.948, 0.815], ["N", "2i", 0.0892, 0.6967, 0.5187], ["N", "2i", 0.2334, 0.4439, 0.3642], ["N", "2i", 0.2303, 0.9018, 0.6132], ["N", "2i", 0.4021, 0.8464, 0.4123]], "relaxed_in": "r²SCAN+rVV10", "starting_structure": "a calculated one from the Materials Cloud three-dimensional crystals database, as copied in the data set Massive Atomic Diversity"}, "values": {"electron_mass_mₑ": 1.2, "electron_masses_by_direction_mₑ": {"at 8° from a": 0.79, "at 9° from the normal to the ac plane": 1.2, "at 4° from the normal to the ab plane": 3.0}, "electron_density_of_states_mass_mₑ": 1.2, "effective_density_of_conduction_states_at_300_K_per_cm3": 3.2e+19, "conduction_bottom_at": "Γ", "distance_to_the_next_conduction_band_eV": 0.05, "hole_mass_mₑ": 11, "hole_masses_by_direction_mₑ": {"at 3° from the normal to the bc plane": 4.7, "at 12° from the normal to the ac plane": 20, "at 9° from c": "over 50"}, "hole_density_of_states_mass_mₑ": 10, "effective_density_of_valence_states_at_300_K_per_cm3": 8.4e+20, "valence_top_at": "near k = (0.39, 0.27, 0.15)", "distance_to_the_next_valence_band_eV": 0.01}, "ground_state": {"method": "r²SCAN+rVV10", "program": "dft", "energy_above_hull_meV_per_atom": 53, "magnetic_order": "none"}, "notes_on_the_results": {"notes": ["Holes, whose edge lies at a point near k = (0.39, 0.27, 0.15): 4.69 mₑ at 3° from the normal to the bc plane, 19.5 at 12° from the normal to the ac plane and 67 at 9° from c, with a harmonic mean of 10.7. Their density-of-states mass, with all bands and valleys, is 10.4 mₑ. At the edge's own wavevector, the next band lies 0.16 eV lower. Among the states within 0.1 eV of the edge, that vertical distance falls to about 0.01 eV.", "HSE06 puts the conduction bottom at zone-boundary point k = (0, 0.5, 0.5), so the electrons' masses may differ from these.", "The remaining notes are on the crystal's structure and ground state.", "The crystal's relaxation moved far from the starting structure."]}, "run_times": {"this_property": ["r²SCAN+rVV10 single point with band energies, 6 runs (46 atoms, 20 k-points): from 8 s (bands at 1 k-point) to 55 s (bands at 320 k-points) on 16 vCPUs (AMD EPYC), summing to 3.0 min.", "BoltzTraP2, band interpolation and Boltzmann transport (46 atoms, 7 bands, 579 irreducible k-points): 9 s on 4 vCPUs (AMD EPYC).", "Together these used 49 vCPU-minutes."]}}